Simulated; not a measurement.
{"formula": "La2AuO4", "space_group": "Cmce", "property": "band gap", "method": {"name": "HSE06, without phonons or spin–orbit coupling, but for the values that name the coupling", "program": "dft", "known_error": "In our tests HSE06 closed several narrow gaps, of up to 0.3 eV, and an optical one of 0.75 eV. A zero can also be false where the real crystal has a lower symmetry."}, "notes": ["The calculation keeps the crystal's symmetry, so it could miss a gap that needs orbitals or charges to order, or atoms to pair."], "values": {"band_gap_eV": 0.0, "band_gap_with_spin_orbit_eV": 0.0}, "structure": {"cell": {"a": 12.644, "b": 5.9, "c": 5.897}, "sites": [["La", "8d", 0.3454, 0, 0], ["Au", "4a", 0, 0, 0], ["O", "8e", 0.25, 0.2412, 0.25], ["O", "8f", 0, 0.203, 0.7032]], "relaxed_in": "r²SCAN", "starting_structure": "a calculated one from the Alexandria database"}, "ground_state": {"method": "r²SCAN", "program": "dft", "energy_above_hull_meV_per_atom": 81, "band_gap_eV": 0.0, "band_gap_with_spin_orbit_eV": 0.0, "magnetic_order": "none"}, "notes_on_the_results": {"notes": ["When HSE06 is made self-consistent with spin–orbit coupling, there is still no gap."]}, "run_times": {"this_property": ["HSE06 single point with band energies (14 atoms, 90 k-points, bands at 6 k-points): 28 s on 16 vCPUs (AMD EPYC).", "r²SCAN+SOC single point with band energies (14 atoms, 128 k-points, with a search for the band edges over many further k-points): 19 s on 16 vCPUs (AMD EPYC).", "HSE06+SOC single point with band energies (14 atoms, 90 k-points, bands at 2 k-points): 2.8 min on 32 vCPUs (AMD EPYC).", "Together these used 1.7 vCPU-hours."]}}